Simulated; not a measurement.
{"material": "amorphous Si₃N₄", "defect": "Bi in place of Si", "method": "These results are calculated by density functional theory, in the hybrid HSE06 unless a key names another functional. The film is modelled by 6 periodic cells, with no surface, which were chosen from 32 for a low energy, a wide gap and few dangling bonds. First learned NEP potentials quenched them from the melt at about 20 K/ps and a chosen density, with springs against gas molecules, and the learned PET-MAD-S 1.6 annealed those. r²SCAN then aged each by keeping whichever of over 100 local disturbances lowered it, and r²SCAN+rVV10 relaxed it to zero stress. Plain r²SCAN then relaxed its atoms once more. Each site is a random Si atom of a cell. The film only relaxes about the defect, and isn't melted or annealed with it, so an impurity that was there during growth may be bonded otherwise. Our plane-wave PAW DFT code relaxed each charge at fixed volume and spin, first in r²SCAN (500 eV) from distorted starts and from the neighbouring charges' structures, and then in HSE06 (450 eV) from the best of those, at Γ. Spin–orbit coupling and zero-point motion are left out. Charged cells have Kumagai and Oba's correction, and vertical levels that of Gake et al., both in our own code, with the film's dielectric constants from perturbation theory in r²SCAN, at Γ in one to three of its cells.", "known_error": "In our tests, mostly on vacancies, H and main-group guests in oxides and nitrides, a site's thermodynamic level in HSE06 moved by 0.05 eV in VASP at the same structures (root mean square), by 0.2 in a cell four times as large, and by 0.2 with 60% more starts, which moved a mean of six sites by 0.1. Most hardly moved, and a few by 1 eV or more. Those starts moved HSE06's vertical levels by 0.4 eV, and formation energies in both HSE06 and r²SCAN by 0.2, apart from two sites in Si₃N₄. Where we compared them, HSE06's gaps of such cells lay from about 1.5 eV under measured ones (SiO₂ and AlN) to about 1 over (Nb₂O₅), so whether a level near an edge is in a real film's gap isn't settled.", "check_against_measurements": "We found no measured level of an identified defect in an amorphous nitride. In HSE06, eleven vertical levels in amorphous oxides were 0.9 eV from measured absorption, photoemission and detrapping energies (root mean square), which misses our bar of 0.6, though an absorption also has the attraction that these leave out. The error in a change was 1.2 eV, against 2.1 for predicting none. HSE06's thermodynamic levels in two silicate glasses failed against redox potentials in melts: under 80% of pairs were in order, and changes were worse than predicting none. A melt compensates each charge and these cells don't, and the errors follow the defect's charge, by about 1 eV for each unit.", "warnings": [], "definitions": "A level is the Fermi level at which two relaxed charges are equal in energy, whatever barrier lies between them. A vertical level keeps the atoms of its first charge, and has no attraction between electron and hole. Each method's edges are its own highest filled and lowest empty levels of the same cell with nothing added. They can be tail states, and they and the film's own traps can lie on the miscoordinated atoms that a fast quench leaves. U is the level at which a charge gains an electron less that at which it loses one. It is given only at sites where every carrier is on or beside the defect, and the spin on the Bi changes in both steps with no bond between anions made or broken, so its mean needn't be the difference of the mean levels. A carrier counts as spread if under about half of it lies in a sphere of 15 atoms' volume. So small a cell can't hold a shallow, hydrogen-like state. A state with no unpaired electron is spin-restricted. Each method has its own state of each charge, which is the lowest that it found, except that one with a spread carrier has to be 0.7 eV lower to count, and one with a carrier trapped elsewhere 0.5 eV. Charges that weren't tried can be lower, as the film itself can trap further carriers. A bond is any contact within 0.45 Å of the covalent radii's sum that no third atom bridges at over 80°. Formation energies have the Fermi level at the method's own valence edge, and exchange atoms with rhombohedral Bi and Si. They leave out what the glass itself gained, where undoing the defect shows a gain. If the Bi held all the change, its formal valence would be the charge plus 4. An atom's spin or share is that in its Voronoi cell.", "charges_tried": ["+1", "0", "−1", "−2"], "site": "1 of 6", "place_angstrom": [10.4, 5.42, 7.49], "bonds_of_the_Si_that_was_there_in_r2scan": "N at 1.68, N at 1.72, N at 1.75, N at 1.75 Å", "the_host_cells_atoms_by_number_of_bonds_in_r2scan": {"N": {"2": 2, "3": 59, "4": 3}, "Si": {"4": 47, "5": 1}}, "structure_before_relaxing_made_from_the_r2scan_host": {"lattice_angstrom": [[10.575, -0.064, 0.261], [-0.064, 10.598, 0.263], [0.263, 0.264, 11.013]], "positions_angstrom": {"N1": [5.86, 10.84, 11.1], "N2": [1.04, 10.21, 10.11], "N3": [1.37, 6.85, 0.72], "N4": [6.43, 2.37, 1.78], "N5": [6.8, 9.66, 8.43], "N6": [8.39, 6.2, 10.45], "N7": [9.11, 1.7, 3.11], "N8": [3.41, 5.21, 10.64], "N9": [2.42, 2.71, 6.55], "N10": [6.67, 8.37, 11.04], "N11": [2.14, 8.82, 8.37], "N12": [4.31, 4.57, 7.54], "N13": [10.57, 7.93, 3.21], "N14": [2.46, 6.14, 8.75], "N15": [5.8, 4.85, 0.33], "N16": [7.61, 4.13, 3.67], "N17": [10.26, 10.36, 1.89], "N18": [6.0, 1.8, 7.98], "N19": [4.03, 0.7, 6.29], "N20": [7.78, 2.88, 6.27], "N21": [1.61, 2.52, 3.01], "N22": [7.38, 2.46, 10.07], "N23": [0.66, 5.0, 5.82], "N24": [8.38, 9.47, 3.97], "N25": [6.26, 0.21, 5.34], "N26": [8.85, 6.24, 7.53], "N27": [10.48, 2.3, 5.57], "N28": [8.78, 1.52, 8.12], "N29": [8.35, 6.68, 4.36], "N30": [3.2, 0.76, 8.81], "N31": [2.04, 1.33, 0.42], "N32": [7.31, 10.53, 1.84], "N33": [10.16, 8.44, 5.83], "N34": [1.06, 0.19, 6.83], "N35": [1.49, 5.61, 3.24], "N36": [4.04, 6.52, 1.69], "N37": [0.43, 5.0, 10.42], "N38": [5.37, 7.15, 4.33], "N39": [10.44, 2.09, 10.45], "N40": [3.53, 3.65, 1.97], "N41": [6.86, 6.54, 2.11], "N42": [10.54, 3.8, 8.13], "N43": [7.3, 8.27, 6.18], "N44": [0.49, 6.99, 7.58], "N45": [6.46, 5.39, 5.93], "N46": [9.54, 5.72, 2.01], "N47": [3.12, 4.54, 4.73], "N48": [3.68, 8.89, 10.78], "N49": [2.29, 3.32, 9.22], "N50": [8.63, 10.54, 10.34], "N51": [7.07, 4.43, 8.45], "N52": [9.64, 9.11, 8.41], "N53": [4.94, 8.86, 2.1], "N54": [4.69, 2.59, 10.42], "N55": [8.99, 0.14, 5.95], "N56": [4.15, 0.78, 2.23], "N57": [5.3, 2.98, 5.49], "N58": [2.66, 7.0, 5.89], "N59": [3.76, 9.32, 4.57], "N60": [6.28, 6.78, 8.38], "N61": [2.3, 9.06, 2.24], "N62": [4.75, 8.52, 6.75], "N63": [8.3, 3.71, 0.99], "N64": [0.56, 10.64, 4.13], "Si65": [5.8, 1.62, 9.67], "Si66": [0.72, 9.53, 2.73], "Si67": [7.63, 9.87, 5.49], "Si68": [2.42, 4.09, 3.21], "Si69": [3.72, 9.75, 2.94], "Si70": [4.95, 8.96, 0.35], "Si71": [2.12, 7.3, 7.59], "Si72": [2.7, 9.78, 9.67], "Si73": [0.77, 0.85, 11.01], "Si74": [4.17, 4.9, 0.93], "Si75": [7.39, 2.81, 8.03], "Si76": [10.58, 10.13, 5.98], "Si77": [6.89, 6.89, 5.23], "Si78": [8.92, 1.62, 9.87], "Si79": [9.34, 8.07, 4.35], "Si80": [0.84, 3.38, 6.35], "Si81": [9.26, 5.02, 0.46], "Si82": [5.87, 5.29, 7.54], "Si83": [5.35, 7.23, 2.63], "Si84": [7.79, 5.95, 8.82], "Si85": [7.97, 2.89, 2.5], "Si86": [0.63, 3.56, 9.45], "Si87": [6.81, 3.87, 5.22], "Si88": [6.26, 8.34, 7.6], "Si89": [1.91, 5.74, 4.95], "Si90": [9.7, 7.76, 7.34], "Si91": [5.56, 1.5, 6.33], "Si92": [8.32, 10.19, 8.65], "Si93": [6.71, 3.36, 0.37], "Si94": [8.81, 0.06, 2.5], "Si95": [3.34, 4.7, 8.97], "Si96": [7.46, 9.94, 11.36], "Si97": [8.1, 5.7, 3.0], "Si98": [3.16, 2.06, 9.98], "Si99": [0.45, 6.52, 2.19], "Si100": [6.74, 6.39, 0.4], "Si101": [1.89, 6.0, 10.43], "Si102": [9.05, 1.78, 6.37], "Si103": [2.88, 2.01, 1.82], "Si104": [3.81, 3.69, 6.05], "Si105": [0.2, 1.76, 3.68], "Si106": [4.66, 10.0, 5.84], "Si107": [2.61, 1.06, 7.12], "Si108": [0.65, 9.73, 8.48], "Si109": [2.79, 7.73, 1.17], "Si110": [4.08, 7.78, 5.33], "Si111": [5.81, 0.81, 1.54], "Bi112": [10.4, 5.42, 7.49]}}, "gap_in_hse06_ev": 4.44, "gap_in_r2scan_ev": 3.48, "levels": [{"charges": "+1/0", "above_valence_edge_in_hse06_ev": 1.41, "below_conduction_edge_in_hse06_ev": 3.03, "above_valence_edge_in_r2scan_ev": 0.59, "notes_on_hse06": ["Here a carrier lies mainly on the film's atoms beyond the defect's first neighbours at charge +1 and 0, in a trap that the film has anyway or that the defect made."]}, {"charges": "0/−1", "above_valence_edge_in_hse06_ev": 1.36, "below_conduction_edge_in_hse06_ev": 3.08, "above_valence_edge_in_r2scan_ev": 0.86, "notes_on_hse06": ["Here a carrier lies mainly on the film's atoms beyond the defect's first neighbours at charge 0, in a trap that the film has anyway or that the defect made."]}, {"charges": "−1/−2", "above_valence_edge_in_hse06_ev": 3.47, "below_conduction_edge_in_hse06_ev": 0.96, "above_valence_edge_in_r2scan_ev": 2.78}, {"charges": "+1/−1", "above_valence_edge_in_hse06_ev": 1.38, "below_conduction_edge_in_hse06_ev": 3.05, "above_valence_edge_in_r2scan_ev": 0.72, "notes_on_hse06": ["Here a carrier lies mainly on the film's atoms beyond the defect's first neighbours at charge +1, in a trap that the film has anyway or that the defect made."]}], "vertical_levels": [{"from_charge": "−1", "to_charge": "−2", "above_valence_edge_in_hse06_ev": 4.77, "below_conduction_edge_in_hse06_ev": -0.33, "notes_on_hse06": ["Here it lies within the conduction band."]}, {"from_charge": "−2", "to_charge": "−1", "above_valence_edge_in_hse06_ev": 2.24, "below_conduction_edge_in_hse06_ev": 2.19}], "states_in_hse06": [{"charge": "+1", "unpaired_electrons": 0, "carriers": "some trapped elsewhere in the film", "lowest_of_the_charges_tried_at_fermi_levels": "below 1.38 eV", "formation_energy_in_r2scan_ev": 5.51, "correction_included_in_hse06_ev": 0.68, "bonds_of_the_added_Bi": "N at 2.12, N at 2.13, N at 2.44 Å", "new_bonds_between_anions": ["N11–N62 at 1.50 Å"], "trapped_pairs": [{"what": "two holes, in a new bond", "mainly_on": [{"atom": "N11", "from_the_added_atom_angstrom": 6.1, "bonds": "N at 1.50, Si at 1.76, Si at 1.91 Å"}, {"atom": "N62", "from_the_added_atom_angstrom": 6.0, "bonds": "N at 1.50, Si at 1.83, Si at 1.88, Si at 1.91 Å"}]}], "other_minima": [{"uncorrected_energy_over_this_in_hse06_ev": 1.26, "unpaired_electrons": 2}], "unpaired_electrons_tried_in_either_method": [0, 2], "starts": {"HSE06": 2, "r²SCAN": 22}, "largest_force_ev_per_angstrom": 0.032, "relaxed_positions_of_atoms_that_moved_over_0.15_angstrom": {"N2": [1.25, 10.05, 9.96], "N5": [6.64, 9.72, 8.5], "N8": [3.4, 5.38, 10.48], "N11": [3.41, 8.67, 7.92], "N14": [2.13, 6.04, 8.6], "N23": [0.89, 5.01, 5.93], "N26": [9.09, 6.54, 7.88], "N40": [3.44, 3.67, 1.84], "N42": [10.44, 3.48, 8.04], "N43": [7.08, 8.34, 6.14], "N44": [0.88, 8.14, 7.97], "N51": [7.26, 4.51, 8.38], "N52": [9.48, 9.35, 8.37], "N62": [4.57, 8.62, 6.96], "Si71": [2.28, 7.36, 7.56], "Si72": [2.98, 9.74, 9.43], "Si73": [0.84, 0.73, 10.93], "Si84": [7.86, 6.07, 8.93], "Si90": [9.92, 7.93, 7.55], "Si92": [8.16, 10.27, 8.74], "Si95": [3.24, 4.74, 8.87], "Bi112": [9.35, 4.99, 6.47]}}, {"charge": "0", "unpaired_electrons": 1, "carriers": "some trapped elsewhere in the film", "formation_energy_in_r2scan_ev": 6.09, "bonds_of_the_added_Bi": "N at 2.11, N at 2.13, N at 2.44 Å", "atoms_with_most_spin": [{"atom": "N11", "spin": 0.66, "from_the_added_atom_angstrom": 6.0, "bonds": "Si at 1.71, Si at 1.72 Å"}, {"atom": "N62", "spin": 0.16, "from_the_added_atom_angstrom": 5.8, "bonds": "Si at 1.72, Si at 1.73, Si at 1.75 Å"}], "other_minima": [{"uncorrected_energy_over_this_in_hse06_ev": 1.38, "unpaired_electrons": 1}], "unpaired_electrons_tried_in_either_method": [1], "starts": {"HSE06": 2, "r²SCAN": 19}, "largest_force_ev_per_angstrom": 0.019, "relaxed_positions_of_atoms_that_moved_over_0.15_angstrom": {"N2": [1.14, 10.09, 10.0], "N5": [6.63, 9.71, 8.46], "N8": [3.4, 5.37, 10.48], "N11": [3.0, 8.84, 8.16], "N14": [2.15, 6.05, 8.6], "N23": [0.93, 4.99, 5.95], "N26": [9.07, 6.51, 7.84], "N40": [3.44, 3.68, 1.85], "N42": [10.45, 3.46, 8.03], "N44": [0.78, 8.08, 7.98], "N51": [7.25, 4.49, 8.37], "N52": [9.44, 9.35, 8.35], "Si71": [2.25, 7.41, 7.59], "Si72": [2.84, 9.79, 9.58], "Si84": [7.86, 6.05, 8.9], "Si90": [9.85, 7.93, 7.5], "Si92": [8.13, 10.27, 8.73], "Si95": [3.24, 4.76, 8.87], "Bi112": [9.38, 4.96, 6.44]}}, {"charge": "−1", "unpaired_electrons": 0, "carriers": "on or beside the defect", "lowest_of_the_charges_tried_at_fermi_levels": "above 1.38 eV and below 3.47 eV", "formation_energy_in_r2scan_ev": 6.95, "correction_included_in_hse06_ev": -0.08, "bonds_of_the_added_Bi": "N at 2.10, N at 2.14, N at 2.42 Å", "unpaired_electrons_tried_in_either_method": [0, 2], "starts": {"HSE06": 1, "r²SCAN": 31}, "largest_force_ev_per_angstrom": 0.03, "relaxed_positions_of_atoms_that_moved_over_0.15_angstrom": {"N8": [3.4, 5.33, 10.53], "N11": [2.75, 8.96, 8.24], "N14": [2.25, 6.1, 8.64], "N23": [0.94, 4.98, 5.98], "N26": [8.95, 6.52, 7.77], "N42": [10.45, 3.47, 8.03], "N44": [0.67, 7.88, 7.89], "N51": [7.22, 4.48, 8.38], "N52": [9.54, 9.38, 8.32], "Si71": [2.24, 7.46, 7.62], "Si80": [0.96, 3.34, 6.44], "Si90": [9.76, 7.94, 7.45], "Si108": [0.74, 9.53, 8.39], "Bi112": [9.39, 4.96, 6.44]}}, {"charge": "−2", "unpaired_electrons": 1, "carriers": "on or beside the defect", "lowest_of_the_charges_tried_at_fermi_levels": "above 3.47 eV", "formation_energy_in_r2scan_ev": 9.73, "correction_included_in_hse06_ev": 0.23, "bonds_of_the_added_Bi": "N at 2.15, N at 2.17 Å", "atoms_with_most_spin": [{"atom": "Bi112", "spin": 0.53}], "unpaired_electrons_tried_in_either_method": [1], "starts": {"HSE06": 1, "r²SCAN": 40}, "largest_force_ev_per_angstrom": 0.038, "relaxed_positions_of_atoms_that_moved_over_0.15_angstrom": {"N2": [1.12, 10.09, 10.02], "N5": [6.66, 9.71, 8.46], "N8": [3.37, 5.3, 10.51], "N9": [2.63, 2.6, 6.53], "N11": [2.97, 8.9, 8.21], "N14": [2.21, 6.1, 8.63], "N19": [4.19, 0.65, 6.32], "N23": [1.12, 4.95, 6.16], "N26": [9.07, 6.43, 7.7], "N27": [10.61, 2.42, 5.48], "N28": [8.59, 1.44, 8.26], "N29": [8.24, 6.8, 4.25], "N34": [1.19, 0.11, 6.82], "N37": [0.33, 4.89, 10.29], "N42": [10.51, 3.03, 7.93], "N44": [0.71, 7.98, 7.91], "N47": [3.28, 4.52, 4.67], "N52": [9.48, 9.34, 8.36], "N55": [9.17, 0.34, 5.94], "N62": [4.95, 8.47, 6.59], "Si67": [7.8, 9.99, 5.56], "Si71": [2.27, 7.49, 7.64], "Si72": [2.83, 9.77, 9.58], "Si80": [1.06, 3.28, 6.4], "Si86": [0.54, 3.39, 9.27], "Si89": [2.08, 5.71, 5.04], "Si90": [9.8, 7.92, 7.45], "Si92": [8.17, 10.26, 8.75], "Si95": [3.24, 4.76, 8.85], "Si101": [1.76, 5.96, 10.33], "Si102": [9.36, 1.94, 6.66], "Si106": [4.82, 9.99, 5.8], "Si107": [2.75, 0.95, 7.13], "Bi112": [9.61, 5.22, 5.99]}}]}